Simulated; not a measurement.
{"formula": "VCo5Pt6", "space_group": "Immm", "property": "magnetocrystalline anisotropy and orbital moments", "method": {"name": "r²SCAN with spin–orbit coupling, in the projected form, by second variation, summed by tetrahedra", "program": "dft", "known_error": "On 20 ferromagnetic metals in our tests, given their measured structures and orders, it had the measured easy direction for 16 and the anisotropy constant within a factor of two for 10, but another order can reverse its sign. r²SCAN has no unique form for spins that can tilt. On 60 random magnets with small cells, in the DFT code but with smearing, older PAW data and coarser k-meshes, the spin–orbit part in its multicollinear form, which we trust less, differed from the projected form's by a median of 21%, and had the other sign for 6. In the projected form, second variation came within 10% of self-consistent runs for 56 of the 58 of those that had both."}, "notes": ["The anisotropy field is 2K/M, the magnetic hardness is √(K/μ₀M²), and the bound on the energy product is for a coercivity as large as that field.", "With so heavy an element, second variation can be a third off a self-consistent result.", "The anisotropy is for 0 K, and includes the dipolar energy. We haven't tested the orbital moments against measurements.", "The remaining notes are on the crystal's structure and ground state.", "r²SCAN puts the magnetic metals Cr, Fe and Co too low in energy beside many of their compounds, so one that has been made can seem unstable, most of all where that element is among its competing phases.", "r²SCAN can give a metal moments that are too large, or that the real one lacks, and can choose the wrong order."], "values": {"anisotropy_constant_MJ_per_m3": 2.64, "anisotropy_energy_meV_per_magnetic_atom": 0.45, "easy_axis": "a", "hard_axis": "b", "direction_is_clear_of_the_k_point_error": true, "anisotropy_field_T": 9.2, "magnetic_hardness_parameter": 2.52, "bound_on_the_energy_product_kJ_per_m3": 104, "spin_magnetisation_T": 0.72, "orbital_moments_μB": {"spins along a": {"V": 0.007, "Co1": 0.092, "Co2": 0.078, "Co3": 0.07, "Pt1": 0.06, "Pt2": 0.06}, "spins along c": {"V": -0.002, "Co1": 0.095, "Co2": 0.078, "Co3": 0.07, "Pt1": 0.068, "Pt2": 0.057}}}, "structure": {"cell": {"a": 3.793, "b": 7.49, "c": 11.426}, "sites": [["V", "2a", 0, 0, 0], ["Co", "2d", 0.5, 0, 0.5], ["Co", "4i", 0, 0, 0.3364], ["Co", "4j", 0.5, 0, 0.1666], ["Pt", "4h", 0, 0.2529, 0.5], ["Pt", "8l", 0, 0.2486, 0.1673]], "relaxed_in": "r²SCAN", "starting_structure": "a calculated one from the Alexandria database"}, "ground_state": {"method": "r²SCAN", "program": "dft", "energy_above_hull_meV_per_atom": 16, "magnetic_order": "ferrimagnetic"}, "notes_on_the_results": {"notes": ["In the calculated order, spins are parallel out to 2.66 Å, and opposed in all of the Co3–V pairs at 2.69 Å and in none of the Co2–Co3 pairs at 2.71 Å. An element's sites are numbered as they come in the structure. The real crystal's pattern can be another.", "Spin–orbit coupling is added to the collinear state by second variation. In r²SCAN the spin moments within atomic spheres are V −1.39, Co1 2.17, Co2 2.16, Co3 2.09, Pt1 0.25, Pt2 0.28 μB. The magnetic atoms are taken to be those of V, Co1, Co2 and Co3.", "The easiest direction is a. Spins along c cost 0.45 meV per magnetic atom more, and along b, the hardest, 0.66. The barrier between the first two is K = 2.64 MJ/m³, to within about 0.25 from the k-points and how they are summed.", "In meV per magnetic atom, the energy along c less that along a is made of +0.356 from spin–orbit coupling in second variation with smearing, +0.084 from removing the smearing and +0.005 from the dipolar fields between the atoms (without a sample's shape). Half the change in each element's spin–orbit energy is V +0.003, Co −0.018, Pt +0.426. That splits what two elements cause together equally between them, and would add up to the first part if second order were exact.", "Orbital moments are means over a site's atoms, projected on orthogonalised (Löwdin) atomic orbitals, in second variation, and positive where parallel to the atom's spin.", "The dipolar part is summed over the spin density of the run without spin–orbit coupling. It leaves out each atom's field on itself, taking an atom to be all the points that lie nearest to it.", "In its projected form, r²SCAN sees the spin density only along the direction that is being tested, so a tilt of the spins away from that direction has no exchange field.", "The finest k-mesh has 10,125 points. The directions' energies are summed on it by tetrahedra, which have no smearing but converge more slowly with the k-mesh. The density, the spin and orbital moments and the elements' shares have a Gaussian smearing of 0.1 eV. The PAW data and the cutoff, of 627 eV, are the defaults of the DFT code."]}, "run_times": {"this_property": ["r²SCAN single point (12 atoms, 375 k-points, spin-polarised): 60 s on 8 vCPUs (Intel Xeon).", "NumPy and SciPy, dipolar sum over the spin density: 7 s on 8 vCPUs (Intel Xeon).", "r²SCAN single point with force-theorem magnetic anisotropy, continued from the converged state, 2 runs (12 atoms, 375 k-points, spin-polarised): 7.4 min (3,000-point k-mesh for the non-self-consistent bands) and 16 min (10,125-point k-mesh for the non-self-consistent bands) on 8 vCPUs (Intel Xeon).", "Together these used 3.2 vCPU-hours."]}}